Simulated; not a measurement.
{"material": "amorphous SiO₂/largely crystalline HfO₂ with an oxide layer of 75% Yb and 25% In", "family": "dipole layers between amorphous silica and largely crystalline hafnia", "design": {"dopant": "Yb", "codopant": "In", "share": 25}, "added_cations_1e14_per_cm2": {"In": 1.81, "Yb": 5.44}, "method": "Learned potentials made this structure. NEP89 quenched the two films, and PET-MAD relaxed them, and then, with every mass set to 25 u, melted the middle of the stack at 5000 K, held it at 3200 K for 4.5 ps, cooled it to 1400 K in 9 ps and then to 100 K, and relaxed it. r²SCAN in VASP at 420 eV (PAW, Γ point, dipole correction) then relaxed it for up to 12 steps, towards 0.12 eV/Å. Atoms tagged 0 stayed where the potentials put them, and those tagged 2 moved as one body. A threshold shift is the vacuum step of a blank, which is the same stack with a layer of HfO₂, less this stack's. The learned potential is poor for open 4f shells, so it melted Lu in place of Yb, and only the DFT relaxation tells the two apart. There Yb is trivalent, with its 4f electrons held in the core, so their levels are left out of the gap. Our DFT code has no PAW file of Eu, Gd or Yb with 4f in the core, so VASP calculated these cells. The undoped ones are our DFT code's.", "check_against_measurements": "This method missed its check: for six elements, differences between mean shifts were 0.32 V off, where 0.25 was allowed and predicting no change gives 0.44. That supports a large change's direction, and not its size. The other quantities are unchecked. No measured shift was compared for In. No measured shift was compared for Yb.", "limits": "There is no silicon channel, gate metal or fixed charge, and the layer was put at the interface by hand. The potentials have no explicit long-range electrostatics. PET-MAD's energies favour large dipoles more than r²SCAN's do, so it probably exaggerates differences between layers. The slab's free faces can set its gap. The melt's height is fixed by an assumed volume for each oxide, which the added thickness mostly repeats.", "note": "This is one small glass. Its step scatters from glass to glass by 0.6 to 1.2 V, depending on the layer, so only the mean of many is a prediction. A state's shares are of its weight inside VASP's PAW spheres, and another division would give other shares.", "zero_of_the_shifts": "The blank only adds HfO₂ to HfO₂, which should shift nothing, yet its vacuum step lies 0.26 ± 0.05 V from that of the stack with no layer, for an unknown cause. So the zero of these shifts is unsure by about that much, and those from the blank were mostly more negative than the measured ones. This layer's mean shift is negative from the blank and positive from the stack with no layer, so the calculation doesn't show which way it moves a threshold.", "threshold_shift_of_all_cells_V": {"mean": -0.165, "standard_error": 0.072, "cells": 125, "mean_from_the_stack_with_no_layer": 0.103}, "r2SCAN": {"vacuum_step_hafnia_less_silica_eV": -1.278, "slab_gap_eV": 3.844, "highest_filled_state_shares": {"O": 0.92, "Si": 0.0, "Hf": 0.04, "Yb": 0.04, "In": 0.0}, "lowest_empty_state_shares": {"O": 0.37, "Si": 0.0, "Hf": 0.24, "Yb": 0.03, "In": 0.35}, "threshold_shift_V": -0.362, "largest_force_left_eV_per_angstrom": 0.201, "dopants": {"In": {"effective_coordination_number": 4.37, "oxygen_bond_angstrom": 2.103, "share_of_its_oxygens_on_Si": 0.22, "share_of_its_oxygens_on_Hf": 0.78}, "Yb": {"effective_coordination_number": 5.32, "oxygen_bond_angstrom": 2.216, "share_of_its_oxygens_on_Si": 0.5, "share_of_its_oxygens_on_Hf": 0.59}}, "Si_O_Si_bridges": 40, "oxygens_on_one_Si": 16, "O_O_bonds": 0}, "HSE06_on_that_structure": {"slab_gap_eV": 4.893}, "structure_from_the_learned_potentials": {"cell_angstrom": [10.5, 10.5, 29.0], "elements": "O O Si O Si O Si O O O O Si O Si O O Si O O O O O O Si O O O O Si O O O Si Si Si O O Si O O Si O Si O O Si Si O O Si O Si Si O Si Si O O O O O O O O O O O Si O O Si Si O O Hf Hf O O O Hf Hf O O O O Hf Hf O Hf O Hf Hf O O O O O O O Hf Hf O O O O O O O O O Hf Hf O O O Hf Hf O O Hf O Hf O O O O Hf O Hf Hf O Hf Hf O O O O O Hf O Hf O O O O O O O Yb Yb O O Yb O Yb In In O O O Yb Yb O O", "tags": "00001100111011010101000000110000100001011011001110101111010001100100101011122122111212212221211121221111211112211212122221222111222112221212122111111111111111111111", "positions_angstrom": [[2.664, 7.051, 7.634], [5.564, 3.476, 8.106], [6.219, 0.589, 7.136], [2.446, 10.055, 9.046], [1.839, 3.094, 15.509], [6.107, 0.911, 10.596], [6.163, 3.412, 6.605], [1.375, 8.033, 5.602], [8.293, 7.719, 14.129], [6.49, 5.868, 10.088], [10.318, 6.888, 12.629], [8.824, 4.387, 7.423], [3.064, 8.006, 12.264], [6.148, 4.401, 10.794], [7.292, 1.156, 8.248], [8.326, 5.104, 12.794], [5.41, 6.345, 6.112], [3.911, 7.142, 9.972], [6.736, 7.254, 5.802], [1.413, 7.876, 10.102], [0.376, 8.959, 7.853], [8.032, 5.595, 8.103], [9.531, 3.603, 8.664], [0.558, 3.048, 8.686], [3.46, 4.846, 8.684], [6.916, 9.828, 6.401], [8.775, 9.682, 12.324], [7.227, 3.264, 10.285], [0.179, 8.973, 6.255], [4.008, 6.889, 5.418], [3.392, 2.081, 8.706], [5.607, 4.732, 5.788], [1.435, 4.19, 11.357], [7.649, 8.38, 6.593], [3.836, 6.4, 8.561], [9.908, 4.815, 6.283], [5.872, 1.86, 6.139], [9.927, 7.613, 14.001], [5.21, 6.528, 7.71], [10.35, 4.52, 11.549], [9.623, 0.211, 11.401], [7.77, 8.082, 8.204], [2.597, 7.184, 10.955], [8.864, 6.616, 10.449], [9.162, 8.438, 5.956], [3.307, 0.58, 8.084], [7.737, 6.657, 9.245], [0.351, 8.924, 14.324], [10.408, 1.225, 12.424], [0.934, 4.253, 6.177], [1.346, 2.941, 17.064], [4.21, 3.451, 8.97], [7.332, 1.665, 9.825], [4.495, 1.3, 12.709], [1.063, 9.235, 9.304], [5.875, 0.698, 12.188], [0.987, 2.714, 5.556], [4.7, 3.632, 10.492], [1.383, 4.032, 7.707], [1.86, 5.415, 5.544], [4.829, 0.07, 7.832], [1.315, 3.157, 10.087], [8.72, 1.202, 10.474], [2.594, 0.757, 6.628], [7.766, 3.491, 6.624], [0.115, 10.025, 10.332], [0.278, 0.039, 5.748], [2.464, 6.873, 6.014], [5.932, 9.579, 12.562], [0.528, 1.597, 7.937], [9.397, 5.804, 11.805], [1.073, 1.298, 6.407], [4.673, 5.008, 17.601], [2.207, 3.442, 12.511], [8.567, 1.75, 19.447], [2.333, 8.809, 23.162], [0.862, 8.812, 21.768], [1.884, 5.23, 18.961], [8.833, 8.82, 21.561], [2.335, 1.807, 23.161], [9.178, 8.813, 19.375], [7.126, 5.853, 16.118], [6.932, 2.602, 18.745], [1.187, 0.06, 23.582], [10.217, 0.138, 19.833], [2.334, 5.305, 23.159], [10.25, 3.558, 22.046], [9.693, 1.698, 17.827], [7.587, 5.311, 23.146], [3.632, 7.058, 23.531], [4.997, 7.06, 22.056], [4.013, 0.386, 16.03], [3.631, 0.058, 23.536], [4.655, 3.599, 19.942], [2.914, 9.593, 14.799], [5.806, 4.569, 12.368], [8.834, 1.81, 21.564], [9.502, 5.261, 17.586], [0.866, 5.308, 21.763], [4.995, 0.059, 22.058], [3.774, 5.315, 19.336], [10.144, 7.102, 19.966], [4.955, 0.011, 19.928], [4.402, 7.187, 19.751], [3.579, 8.813, 21.576], [10.291, 6.882, 15.452], [10.068, 8.415, 17.587], [2.993, 1.358, 18.523], [4.519, 9.476, 17.547], [6.109, 8.811, 21.762], [4.998, 3.559, 22.055], [10.48, 5.247, 19.294], [9.982, 3.425, 19.913], [6.111, 1.808, 21.769], [5.268, 4.278, 14.901], [10.252, 7.06, 22.044], [1.138, 8.46, 16.322], [8.884, 7.063, 23.514], [6.441, 0.058, 23.58], [7.586, 8.811, 23.147], [8.837, 5.312, 21.561], [3.637, 9.033, 19.374], [1.187, 3.56, 23.582], [8.882, 0.062, 23.524], [3.583, 1.806, 21.575], [7.697, 9.006, 16.06], [1.106, 0.841, 18.253], [8.083, 3.316, 15.422], [7.589, 1.808, 23.151], [10.249, 0.062, 22.049], [3.631, 3.555, 23.531], [7.706, 9.91, 14.095], [4.865, 1.848, 19.036], [6.111, 5.311, 21.761], [6.442, 3.563, 23.577], [1.189, 7.057, 23.577], [2.576, 7.274, 16.705], [8.882, 3.561, 23.517], [4.315, 8.815, 13.586], [3.583, 5.306, 21.575], [8.504, 7.144, 16.601], [0.865, 1.811, 21.766], [6.443, 7.062, 23.575], [7.688, 7.764, 18.44], [1.219, 0.057, 16.45], [0.371, 2.794, 14.75], [2.829, 1.859, 15.027], [2.535, 4.458, 15.091], [0.807, 0.549, 14.27], [6.661, 5.762, 13.988], [7.13, 1.3, 13.08], [1.866, 9.395, 18.702], [4.12, 3.3, 13.244], [7.756, 10.377, 19.097], [6.344, 3.771, 16.666], [6.567, 9.451, 17.671], [9.762, 3.379, 16.59], [2.164, 5.64, 11.164], [4.961, 7.147, 14.361], [5.514, 10.2, 15.016], [8.862, 2.56, 13.538], [3.867, 5.863, 15.831], [5.14, 1.837, 17.012], [9.111, 0.657, 14.686]]}, "structure_after_r2SCAN": {"cell_angstrom": [10.5, 10.5, 29.0], "elements": "O O Si O Si O Si O O O O Si O Si O O Si O O O O O O Si O O O O Si O O O Si Si Si O O Si O O Si O Si O O Si Si O O Si O Si Si O Si Si O O O O O O O O O O O Si O O Si Si O O Hf Hf O O O Hf Hf O O O O Hf Hf O Hf O Hf Hf O O O O O O O Hf Hf O O O O O O O O O Hf Hf O O O Hf Hf O O Hf O Hf O O O O Hf O Hf Hf O Hf Hf O O O O O Hf O Hf O O O O O O O Yb Yb O O Yb O Yb In In O O O Yb Yb O O", "tags": "00001100111011010101000000110000100001011011001110101111010001100100101011122122111212212221211121221111211112211212122221222111222112221212122111111111111111111111", "positions_angstrom": [[2.664, 7.051, 7.634], [5.564, 3.476, 8.106], [6.219, 0.589, 7.136], [2.446, 10.055, 9.046], [1.76, 3.508, 15.288], [6.024, 1.087, 10.511], [6.163, 3.412, 6.605], [1.375, 8.033, 5.602], [8.322, 7.974, 14.077], [6.506, 5.961, 10.062], [10.349, 7.119, 12.554], [8.824, 4.387, 7.423], [3.096, 8.162, 12.226], [6.172, 4.496, 10.753], [7.292, 1.156, 8.248], [8.335, 5.358, 12.722], [5.41, 6.345, 6.112], [3.915, 7.163, 9.964], [6.736, 7.254, 5.802], [1.408, 7.897, 10.109], [0.376, 8.959, 7.853], [8.032, 5.595, 8.103], [9.531, 3.603, 8.664], [0.558, 3.048, 8.686], [3.46, 4.846, 8.684], [6.916, 9.828, 6.401], [8.792, 9.86, 12.26], [7.261, 3.367, 10.248], [0.179, 8.973, 6.255], [4.008, 6.889, 5.418], [3.392, 2.081, 8.706], [5.607, 4.732, 5.788], [1.433, 4.266, 11.354], [7.649, 8.38, 6.593], [3.836, 6.4, 8.561], [9.908, 4.815, 6.283], [5.872, 1.86, 6.139], [9.965, 7.939, 13.883], [5.21, 6.528, 7.71], [10.367, 4.67, 11.562], [9.636, 0.362, 11.31], [7.77, 8.082, 8.204], [2.622, 7.26, 10.969], [8.912, 6.732, 10.375], [9.162, 8.438, 5.956], [3.307, 0.58, 8.084], [7.755, 6.702, 9.211], [0.339, 9.29, 14.155], [10.382, 1.474, 12.236], [0.934, 4.253, 6.177], [1.251, 3.38, 16.845], [4.21, 3.451, 8.97], [7.307, 1.763, 9.772], [4.428, 1.51, 12.648], [1.058, 9.252, 9.3], [5.811, 0.927, 12.108], [0.987, 2.714, 5.556], [4.723, 3.704, 10.488], [1.383, 4.032, 7.707], [1.86, 5.415, 5.544], [4.829, 0.07, 7.832], [1.299, 3.233, 10.087], [8.694, 1.264, 10.36], [2.594, 0.757, 6.628], [7.766, 3.491, 6.624], [0.128, 10.093, 10.299], [0.278, 0.039, 5.748], [2.464, 6.873, 6.014], [5.915, 9.82, 12.498], [0.528, 1.597, 7.937], [9.45, 6.003, 11.755], [1.073, 1.298, 6.407], [4.607, 5.385, 17.405], [2.177, 3.453, 12.482], [8.472, 2.198, 19.187], [2.171, 9.259, 22.888], [0.7, 9.262, 21.494], [1.782, 5.67, 18.738], [8.671, 9.27, 21.287], [2.173, 2.257, 22.887], [9.057, 9.262, 19.11], [7.099, 6.219, 15.987], [6.833, 3.078, 18.55], [1.025, 0.51, 23.308], [10.102, 0.593, 19.572], [2.172, 5.755, 22.885], [10.088, 4.008, 21.772], [9.597, 2.157, 17.573], [7.425, 5.76, 22.872], [3.47, 7.507, 23.258], [4.835, 7.509, 21.782], [3.935, 0.783, 15.895], [3.469, 0.508, 23.263], [4.494, 4.014, 19.699], [2.857, 9.954, 14.687], [5.875, 4.692, 12.327], [8.672, 2.259, 21.29], [9.431, 5.707, 17.377], [0.704, 5.757, 21.489], [4.833, 0.509, 21.784], [3.667, 5.737, 19.099], [10.0, 7.545, 19.717], [4.78, 0.446, 19.686], [4.301, 7.603, 19.534], [3.417, 9.263, 21.302], [10.356, 7.261, 15.35], [9.998, 8.84, 17.38], [2.952, 1.773, 18.112], [4.435, 9.858, 17.353], [5.947, 9.26, 21.488], [4.836, 4.008, 21.781], [10.387, 5.697, 19.084], [9.855, 3.874, 19.664], [5.949, 2.257, 21.495], [5.183, 4.655, 14.787], [10.09, 7.509, 21.77], [1.129, 8.883, 16.202], [8.722, 7.512, 23.24], [6.279, 0.507, 23.306], [7.424, 9.26, 22.873], [8.675, 5.761, 21.287], [3.524, 9.426, 19.116], [1.025, 4.009, 23.308], [8.72, 0.512, 23.25], [3.421, 2.256, 21.301], [7.713, 9.435, 15.856], [1.007, 1.314, 17.985], [7.986, 3.748, 15.161], [7.427, 2.258, 22.878], [10.087, 0.512, 21.775], [3.469, 4.004, 23.257], [7.725, 10.238, 13.96], [4.767, 2.268, 18.802], [5.949, 5.76, 21.487], [6.28, 4.012, 23.303], [1.027, 7.506, 23.303], [2.577, 7.699, 16.6], [8.72, 4.011, 23.243], [4.29, 9.128, 13.526], [3.421, 5.755, 21.301], [8.481, 7.544, 16.388], [0.703, 2.26, 21.493], [6.281, 7.511, 23.301], [7.599, 8.225, 18.179], [1.076, 0.495, 16.232], [0.309, 3.171, 14.521], [2.802, 2.273, 14.905], [2.439, 4.881, 14.866], [0.81, 0.92, 14.077], [6.663, 6.033, 13.895], [7.084, 1.573, 12.926], [1.77, 9.843, 18.416], [4.115, 3.545, 13.172], [7.643, 10.849, 18.829], [6.292, 4.166, 16.525], [6.481, 9.92, 17.371], [9.67, 3.84, 16.341], [2.225, 5.704, 11.243], [4.984, 7.488, 14.278], [5.444, 10.533, 14.918], [8.811, 2.901, 13.329], [3.793, 6.238, 15.66], [5.179, 2.167, 16.81], [9.087, 1.042, 14.473]]}, "run_times": ["melt and quench of 2 cells with the learned potential PET-MAD, 64 runs (164 atoms): 4,088 to 6,541 s each on 4 vCPUs (AMD EPYC).", "r²SCAN relaxation in VASP, 127 runs (164 atoms): 902 to 9,894 s each on 16 vCPUs (AMD EPYC, Intel Xeon).", "HSE06 single point in VASP, 4 runs (164 atoms): 1,234 to 2,274 s each on 16 vCPUs (AMD EPYC).", "r²SCAN relaxation in VASP, with no result as it passed its time limit: 24,004 s on 16 vCPUs (AMD EPYC)."]}